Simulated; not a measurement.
{"film": "RuAl", "face": "RuAl(100)", "precursor": "[RuCl2(CO)3]2", "co_reactants": ["AlCl3", "H2"], "about": "A calculated cycle of thermal atomic layer deposition (ALD), in growth on one face of the film itself, so it says nothing of nucleation on another material. Its values are calculated, and use a measurement only where they say so. The precursor and the process may never have been tried, and volatility wasn't calculated. * marks an adsorbed species, (g) a gas and (s) a solid. Formulas show which atoms are joined, and no multiple bonds.", "caveat": "In rev-vdW-DF2's tests of this slab with Cl, CO and an adatom, a finer k-mesh than the energies' moved an energy of adsorption by up to 0.02 eV (0.9%), a wider cell (where the site was the same) by 0.02 eV (0.9%), and more held layers by 0.02 eV (1.2%), where the percentages are of those energies' mean size.", "series": ["Thermal ALD on RuAl(100) with AlCl3 and then H2, in which the metal's precursor changes", "Thermal ALD on RuAl(100) from [RuCl2(CO)3]2, in which the co-reactant changes", "Thermal ALD from [RuCl2(CO)3]2 and AlCl3 and then H2, in which the film or its face changes"], "conditions": "[RuCl2(CO)3]2 at 10 Pa for 2 s, then AlCl3 at 100 Pa for 10 s, then H2 at 100 Pa for 10 s, each followed by 5 s in vacuum. Single RuCl2(CO)3 units are in equilibrium with larger molecules, which are taken to land as such units with no barrier. Single AlCl3 units are in equilibrium with larger molecules, which are taken to land as such units with no barrier.", "method": {"slab": "The slab was cut from the crystal at rev-vdW-DF2's lattice (a = 2.993 Å), and is 8.8 Å thick, with its lowest 57% of atoms held and Al outermost. In rev-vdW-DF2 it had the lowest surface energy of 8 endings of 5 low-index faces that aren't polar, each in its smallest cell, at chemical potentials midway between those of the film's equilibria with its two neighbouring solids.", "dft": "Plane-wave PAW DFT in our DFT code. Each adsorbed fragment and each step was calculated alone on a slab about 11 to 14 Å wide. Learned potentials proposed poses and paths, and rev-vdW-DF2 gave the structures and the adsorbates' harmonic vibrations. r²SCAN+rVV10, optB88-vdW and RPBE are single points on those. optB88-vdW is close kin to rev-vdW-DF2, so their agreement shows little. RPBE has no dispersion, and can leave a molecule unbound on those structures, which acts as a false barrier to its landing, so its kinetics means little for bulky precursors.", "network": "The steps were listed by rule: the loss of each ligand, the scissions of small fragments, chosen transfers of H and of ligands, and the ways to volatile products. A step outside that list may be faster. A metal complex or silane that any of our cycles doses is taken only in the pose in which it lands, even where a step makes it on the face. Some have a form that is lower by 0.2 to about 2 eV, so such a step can be far too slow. No step here joins C* to C2*, which can matter. The co-reactant by itself runs on all this cycle's steps, which depend on the precursor's ligands, so its own deposit, and whether growth counts as self-limited, can differ greatly between cycles on one face.", "rates": "Harmonic transition-state theory, on the adsorbates' own modes less a saddle's lowest, with those under 50 cm⁻¹ raised to that, and ideal gases with their full entropy. There's no tunnelling, and equivalent paths count once. Diffusion and a molecule's landing in its adsorbed state are assumed to have no barrier. An atom joins or leaves a solid, with no barrier, as a bare adatom. On a flat face a lone one usually lies well above the solid, so the last ligand may leave more easily at a real step or island. A metal atom can also do so with one of the face's O, as at a kink, and in a further run with one halogen. Either can give etching, which may or may not be real. Where DFT's layers of a compound film's own elements, or of Al or Zn, gather into islands, atoms also pass straight between those and the solids, which can speed etching as well as growth, though a step's values are a lone adatom's. Other atoms first have to leave theirs.", "simulation": "Our own mean-field rate equations, with 15 sites a nm² and nothing fitted to measurements, ran from the clean face for up to 100 cycles. Residues can go on building up for thousands, so even a growth that isn't marked as still changing may later fall, or stop. By-products never return, one with a metal, Si or B but no C or H leaves no faster than its vapour pressure in that functional allows (where it isn't also a reactant, and the calculated solids and 100 Pa of O2 can make it up; RPBE's is often many powers of ten above the others', and can give false etching), and the face keeps its structure. In a cycle, residues stay on top and block the face, and a solid that their chemical potentials favour is only noted. The precursor was also run by itself, on the steps that all its cycles on this face share, and once more with its metal's carbides, nitrides, oxides and phosphides free to grow and one atomic layer of the film within reach. Any carbon of its own can also become graphite, with no barrier, in a third such run, and in no other. In those three its own O, and its N except on a nitride, are crowded as its other fragments are. No other solid has a surface of its own, so the model can miss the growth of an oxide that ends a real window. The cycles ended sooner only where they repeated exactly, or were very slow to integrate. Any others are marked as still changing if their deposit varied by over 5% plus 0.005 atoms a nm² in the last 30, unless they swing. A swing's mean can depend on the time steps. The metal and each calculated compound of the film's two elements can grow, with no barrier to nucleation or to mixing, though a bare metal atom reaches a compound only through its pure solid, and one atomic layer of the earlier film can react in each cycle, or in the whole of a reactant's run by itself. Many windows rest on that depth. Bare foreign adatoms that are under 1e-20 a site name no solid, unless the face also holds islands of them, or bare carbon chains. A gas whose solids weren't calculated is assumed to have another halide's vapour pressure: RuCl3 takes RuI3's. In rev-vdW-DF2 at 300 °C, 37 pairs of one metal's like chlorides, bromides and iodides, of which at least one was under 100 Pa, differed by a mean 0.8 powers of ten (6% of the free energy of vaporisation), and Mo's and Rh's fluorides by up to 4.", "crowding": "A fragment's binding weakens as in DFT's layers of it, or of one with the same two or more atoms other than H, and steeply beyond the densest, which a small cell can make too sharp for a large ligand. Any other, and NH3, is raised by the layer's spreading pressure times its van der Waals footprint, and if it's volatile by at most its binding. Any attraction in DFT's layers is left out, unless single atoms gather into islands. A gas with a calculated vapour pressure counts as volatile above 1e-4 Pa, a sharp switch that can itself start or stop the growth. Only this cycle's own layers lend their curves, so another cycle on this face may crowd the same fragment differently. A molecule that may lie on top of the layer takes almost no room, so one that evaporates slowly can pile up past a layer. A metal complex's saddle is raised as its reactants are, and any other by the mean of its two sides. There are no hydrogen bonds between unlike species, so NH3 and H2O are hindered too much. In 5678 of our rev-vdW-DF2 calculations of a fragment or a saddle in a layer of another, made after this rule was chosen, the mean rise was 0.52 eV, and 0.80 eV by this rule, whose mean error was 0.50 eV (77% of the rises' mean size). 40% of those layers were of O, CO, Cl or F, and 75% on pure metals. A full layer can jam, since a step's products need their whole size in it, which can give a false lack of growth. Growth can be very sensitive to those sizes: making one residue 7% smaller cut one cycle's a hundredfold, and giving fragments that differ only in H their own sizes, in place of one, moved some onsets by over 200 K, in several functionals alike. The model also assumes that H crowds only H, that bare metal atoms crowd only each other, that a co-reactant's own O, N, halogen, Si, B, Al or Zn species crowd only each other (but for O beside a halide or oxide precursor), and that all the rest crowd each other. In DFT's layers those groups do crowd each other. The assumption stands in for a real layer's defects and for reactions on top of it, so the groups' amounts can add up to more than a real face holds. One further run has a single group."}, "checks_against_measurements": ["This model missed our pass mark against published processes (70% of each outcome right, and temperatures within 50 K, better than guessing their median and 75% in order). So did an earlier version, whose cases guided its changes. It ran at its own doses, on flat faces, and is fitted to no case, but wasn't built blind to any. Growth counted, self-limited or not, at any temperature that the paper tried, unless one foreign solid stayed favoured. The figures are rev-vdW-DF2's. Its new cases are too few for a pass. Of 6 processes that grew the metal, it grew it in 3, but all of those are just old cases with one more dose. In 6 that grew an oxide or a nitride, it grew no metal, but nothing else either. For 7 precursors, its temperatures of decomposition were a mean 219 K from the published ones (42% of the absolute temperature; +162 K with its sign), or 120 K (23%; +40 K) if their carbon can become graphite, against 85 K for guessing their median. Many of the published ones are only upper bounds, and one is disputed. On the old cases, which are no test of the changes, it grew the metal in 19 of the 24 that did (RPBE in 4, and rev-vdW-DF2 in 2 if every adsorbate crowds every other), and wrongly in 3 of the 11 that didn't. It was off by 78 K (16%; +58 K) in 18 lowest reported temperatures of growth, against 47 K for guessing, and by 267 K (50%; +255 K) in 8 of decomposition, or 126 K (24%; +37 K) with graphite, against 86 K. Temperatures outside 50 to 650 °C count as those ends, and without graphite 9 of the 15 precursors didn't decompose below 650 °C. Most of the processes that grew the metal burn the ligands of Ru, Rh or Ir, and none confirms the model's growth from a chloride, or of a silicide or an aluminide.", "Against the tabulated enthalpies of 26 whole reactions of 12 precursors (halides, carbonyls and RuO₄), for each molecule of precursor, the mean absolute error was 1.57 eV (47% of the mean size) in rev-vdW-DF2, 1.59 (47%) in r²SCAN+rVV10, 1.94 (57%) in optB88-vdW and 1.76 (52%) in RPBE. Every one was too far uphill in every method, so the methods' spread doesn't show this error. VASP repeated three of them in all but RPBE, and was a further 0.05 to 0.36 eV uphill (2% to 13% of the error). In rev-vdW-DF2, 93 differences between them of over 0.3 eV (5.1 on average) were 15% off, and 95% had the right sign. So rev-vdW-DF2 missed our pass mark (0.5 eV and 15%). For 3 that burn two precursors' ligands, the mean absolute error was 5.53 eV (8.9% of the mean size) in rev-vdW-DF2, 4.46 (7.1%) in r²SCAN+rVV10, 5.67 (9.1%) in optB88-vdW and 4.88 (7.8%) in RPBE. So rev-vdW-DF2 missed our pass mark (the same).", "Against 15 barriers of small molecules on Ru, Rh, Ir and NiAl, derived from measurements (three are those of functionals that match molecular beams, one of them RPBE), the mean absolute error was 0.41 eV (46% of the mean size) in rev-vdW-DF2, 0.50 (55%) in r²SCAN+rVV10, 0.35 (39%) in optB88-vdW and 0.16 (18%) in RPBE. On average rev-vdW-DF2 put the 7 from the gas 0.56 eV (77%) too low, the 5 splittings on the surface 0.29 eV (31%) too low and the 3 recombinations 0.28 eV (22%) too high. In rev-vdW-DF2, 29 differences between them of over 0.2 eV (0.87 on average) were 58% off, and 86% had the right sign. So rev-vdW-DF2 missed our pass mark (0.2 eV and 25%, with differences under 50% off and 85% right in sign). RPBE met it. Trends between faces are barely tested. No measured case had a halogen, a precursor or a large ligand, or was on Mo or a silicide.", "Against 9 binding energies of H, O and small molecules on Ru, Rh and Ir, derived from measurements, the mean absolute error was 0.33 eV (29% of the mean size) in rev-vdW-DF2, 0.49 (43%) in r²SCAN+rVV10, 0.33 (29%) in optB88-vdW and 0.29 (25%) in RPBE. In rev-vdW-DF2, all of them were too strong. RPBE's error is mostly that of NH₃ and two alkanes, which it binds too weakly or not at all. In rev-vdW-DF2, 7 differences between them of over 0.2 eV (0.61 on average) were 25% off, and 100% had the right sign. So rev-vdW-DF2 missed our pass mark (0.2 eV and 25%, with differences under 50% off and 85% right in sign). Trends between faces are barely tested. No measured case had a halogen, a precursor or a large ligand, or was on Mo or a compound."], "this_network": {"fragments": 59, "steps": {"with a saddle": 84, "with no saddle on their lowest proposed path": 5, "with an estimated top": 5, "dropped, since a fragment of theirs falls apart by itself": 1, "left out for want of a value": 1}, "layers": 14, "left_out": ["RuCl* + H* → Ru* + HCl*"]}, "how_steps_are_given": "Each functional's list is the reaction energy and the barrier (electronic, in eV), and log10 of the rate constant per second at 200, 300 and 400 °C. All are for the bare face, and count from reactants that lie apart, so crowding changes them. A rate is the constant times each reactant's coverage, and a landing's is for one site at its dose's pressure. The bonds and the prefactor are rev-vdW-DF2's, and the prefactor goes with the electronic barrier at 300 °C. The lists of fastest steps rank only scissions, chosen transfers and desorption, and not additions or most other reverse steps, which may be faster.", "cycle": {"simulation": "rev-vdW-DF2's at 375 °C", "outcome": "self-limited growth, off the film's composition", "its last cycle's balance for each Ru atom, to two figures, without traces but with side reactions, which an endless supply of gas can make huge": "0.14 [RuCl2(CO)3]2(g) + 0.72 RuCl2(CO)3(g) + 0.98 H2(g) → Ru(s) + 3 CO(g) + 2 HCl(g)", "route": "One closed route along that cycle's net flows, for one unit of Ru. Others run beside it, so its net reaction needn't be the balance. On balance this route takes up no AlCl3.", "net": {"reaction": "RuCl2(CO)3(g) + H2(g) → Ru(s) + 3 CO(g) + 2 HCl(g)", "electronic energy, and free energy at 200, 300 and 400 °C with each gas at 1 bar, in eV": {"rev-vdW-DF2": [2.23, 0.07, -0.35, -0.75], "r²SCAN+rVV10": [2.43, 0.27, -0.14, -0.55], "optB88-vdW": [2.29, 0.13, -0.29, -0.69], "RPBE": [2.06, -0.1, -0.52, -0.92]}, "agreement": "The functionals agree on the sign at 300 °C, where they differ by up to 0.38 eV, or 117% of its mean size.", "by_other_methods": {"about": "Enthalpy at 298 K, partly from measurement. The gases and the solid's free atoms are in each method, in Gaussians, with rev-vdW-DF2's vibrations. The atoms condense by their elements' measured enthalpies of sublimation (CRC Handbook, 2000), and a compound forms from its elements in rev-vdW-DF2. It has no spin–orbit coupling, whose lowering of a heavy atom would put deposition further downhill. No rate or simulation uses it. Against the tabulated enthalpies of 12 reductions of gaseous halides and oxides by H₂, the mean absolute error was 0.46 eV (20% of the mean size) in ωB97M-V, 0.55 (23%) in ωB97M(2) and 0.35 (15%) in CCSD(T). So ωB97M-V missed our pass mark (0.5 eV and 15%). On the 26 reactions by which the slabs' methods were checked, the mean absolute error was 0.72 eV (21% of the mean size) in ωB97M-V, 0.85 (25%) in ωB97M(2) and 0.32 (9.4%) in CCSD(T). On the 3 that burn ligands, the mean absolute error was 1.68 eV (2.7% of the mean size) in ωB97M-V, 1.68 (2.7%) in ωB97M(2) and 0.32 (2.1%) in CCSD(T) (on the 1 that gave a value). No scored case had Rh or Ir.", "enthalpy_at_25_°C_eV": {"CCSD(T)": 0.92, "ωB97M-V": 0.58, "ωB97M(2)": 1.29}}}, "doses": [{"dose": "[RuCl2(CO)3]2", "sum": "RuCl2(CO)3(g) → RuCl2(CO)* + 2 CO(g)", "steps": [{"step": "RuCl2(CO)3(g) → RuCl2(CO)3*", "rev-vdW-DF2": [-4.45, 0.0, 1.3, 2.9, 3.6], "r²SCAN+rVV10": [-4.58, 0.0, 0.2, 2.0, 3.1], "optB88-vdW": [-4.62, 0.0, 0.9, 2.5, 3.5], "RPBE": [-3.24, 0.0, 3.7, 3.7, 3.6]}, {"step": "RuCl2(CO)3* → RuCl2(CO)2* + CO*", "rev-vdW-DF2": [-0.17, 0.72, 4.1, 5.4, 6.3], "r²SCAN+rVV10": [-0.09, 0.67, 4.6, 5.8, 6.6], "optB88-vdW": [-0.11, 0.82, 3.0, 4.5, 5.5], "RPBE": [0.1, 1.06, 0.4, 2.4, 3.7], "bonds_at_the_saddle": "Ru–C 2.59 Å", "log10_prefactor": 11.7}, {"step": "RuCl2(CO)2* → RuCl2(CO)* + CO*", "rev-vdW-DF2": [0.82, 1.37, -0.4, 2.2, 4.0], "r²SCAN+rVV10": [0.96, 1.55, -2.2, 0.6, 2.7], "optB88-vdW": [0.69, 1.25, 1.0, 3.3, 4.9], "RPBE": [0.53, 1.17, 1.8, 4.0, 5.5], "bonds_at_the_saddle": "Ru–C 3.13 Å", "log10_prefactor": 14.2}, {"step": "CO* → CO(g)", "times": "2", "rev-vdW-DF2": [0.86, 0.86, 6.8, 8.2, 9.2], "r²SCAN+rVV10": [0.86, 0.86, 6.7, 8.2, 9.1], "optB88-vdW": [0.88, 0.88, 6.6, 8.0, 9.0], "RPBE": [0.59, 0.59, 9.6, 10.5, 11.1], "log10_prefactor": 15.7}]}, {"dose": "H2", "sum": "RuCl2(CO)* + H2(g) → Ru(s) + CO(g) + 2 HCl(g)", "steps": [{"step": "RuCl2(CO)* → RuCl(CO)* + Cl*", "rev-vdW-DF2": [-0.17, 0.14, 11.2, 11.5, 11.7], "r²SCAN+rVV10": [-0.06, 0.21, 10.5, 10.9, 11.2], "optB88-vdW": [-0.17, 0.13, 11.4, 11.6, 11.8], "RPBE": [-0.5, 0.08, 11.9, 12.1, 12.2], "bonds_at_the_saddle": "Ru–Cl 3.51 Å", "log10_prefactor": 12.8}, {"step": "RuCl(CO)* → RuCl* + CO*", "rev-vdW-DF2": [1.24, 1.6, -4.2, -1.3, 0.8], "r²SCAN+rVV10": [1.44, 1.68, -5.1, -2.0, 0.2], "optB88-vdW": [1.16, 1.64, -4.7, -1.6, 0.5], "RPBE": [1.01, 1.66, -4.9, -1.8, 0.3], "bonds_at_the_saddle": "Ru–C 2.83 Å", "log10_prefactor": 12.8}, {"step": "H2(g) → H2*", "rev-vdW-DF2": [-0.05, 0.0, 5.8, 5.7, 5.7], "r²SCAN+rVV10": [-0.04, 0.0, 5.8, 5.7, 5.7], "optB88-vdW": [-0.06, 0.0, 5.8, 5.7, 5.7], "RPBE": [0.01, 0.01, 5.8, 5.7, 5.7]}, {"step": "RuCl* → Ru* + Cl*", "rev-vdW-DF2": [0.06, 0.56, 6.5, 7.5, 8.3], "r²SCAN+rVV10": [0.13, 0.62, 5.9, 7.0, 7.8], "optB88-vdW": [0.0, 0.53, 6.9, 7.8, 8.5], "RPBE": [0.06, 0.64, 5.6, 6.8, 7.6], "bonds_at_the_saddle": "Ru–Cl 3.09 Å", "log10_prefactor": 12.5}, {"step": "H2* + Cl* → HCl* + H*", "note": "Its top isn't a converged saddle, but is held where a learned potential's was.", "rev-vdW-DF2": [1.49, 1.49, -4.9, -2.1, -0.2], "r²SCAN+rVV10": [1.58, 1.58, -5.8, -2.9, -0.8], "optB88-vdW": [1.54, 1.54, -5.4, -2.5, -0.5], "RPBE": [1.49, 1.49, -4.9, -2.1, -0.2], "log10_prefactor": 11.0}, {"step": "CO* → CO(g)", "values": "as above"}, {"step": "Cl* + H* → HCl*", "note": "Its lowest proposed path had no saddle. Any further barrier is the height of a pose on that path over the lowest one.", "rev-vdW-DF2": [1.83, 1.98, -6.9, -3.0, -0.3], "r²SCAN+rVV10": [1.73, 1.88, -5.8, -2.2, 0.4], "optB88-vdW": [1.97, 2.11, -8.3, -4.2, -1.3], "RPBE": [1.82, 1.9, -6.0, -2.3, 0.3], "log10_prefactor": 14.4}, {"step": "HCl* → HCl(g)", "times": "2", "rev-vdW-DF2": [0.3, 0.3, 11.2, 11.7, 12.0], "r²SCAN+rVV10": [0.3, 0.3, 11.2, 11.6, 12.0], "optB88-vdW": [0.31, 0.31, 11.1, 11.5, 11.9], "RPBE": [0.05, 0.05, 13.0, 13.1, 13.1], "log10_prefactor": 14.3}, {"step": "Ru* → Ru(s)", "reaction_energy_eV": {"rev-vdW-DF2": -1.54, "r²SCAN+rVV10": -1.83, "optB88-vdW": -1.37, "RPBE": -1.11}}]}]}, "competing_reactions": {"fastest_steps_of_each_reactant_and_ligand": {"RuCl2(CO)3*": [{"step": "RuCl2(CO)3* + Al* → RuCl(CO)3* + AlCl*", "rev-vdW-DF2": [-0.67, 0.0, 13.0, 13.1, 13.1], "r²SCAN+rVV10": [-0.63, 0.0, 13.0, 13.1, 13.0], "optB88-vdW": [-0.55, 0.0, 13.0, 13.1, 13.1], "RPBE": [-0.3, 0.26, 10.0, 10.4, 10.7], "bonds_at_the_saddle": "Ru–Cl 2.67 Å, Cl–Al 4.03 Å", "log10_prefactor": 13.1}, {"step": "RuCl2(CO)3* → RuCl(CO)3* + Cl*, with no saddle by assumption", "note": "Many starts of RuCl2(CO)3* fell apart as they relaxed on the learned potential PET-MAD, so the simulation lets it split and rejoin with no saddle, beside any path that has one. DFT didn't test that.", "reaction_energy_eV": {"rev-vdW-DF2": -0.76, "r²SCAN+rVV10": -0.7, "optB88-vdW": -0.67, "RPBE": -0.54}}, {"step": "RuCl2(CO)3* + AlCl2* → RuCl(CO)3* + AlCl3*", "note": "Its lowest proposed path had no saddle. Any further barrier is the height of a pose on that path over the lowest one.", "rev-vdW-DF2": [-1.27, 0.06, 11.9, 12.0, 12.0], "r²SCAN+rVV10": [-1.35, 0.13, 11.1, 11.3, 11.5], "optB88-vdW": [-1.13, 0.07, 11.7, 11.8, 11.9], "RPBE": [-0.88, 0.27, 9.6, 10.1, 10.4], "log10_prefactor": 12.5}, {"step": "RuCl2(CO)3* → RuCl2(CO)3(g)", "rev-vdW-DF2": [4.45, 4.45, -28.8, -20.7, -15.0], "r²SCAN+rVV10": [4.58, 4.58, -30.1, -21.7, -15.9], "optB88-vdW": [4.62, 4.62, -30.5, -22.1, -16.2], "RPBE": [3.24, 3.24, -15.8, -10.0, -5.9], "log10_prefactor": 18.5}], "AlCl3*": [{"step": "RuCl2(CO)3* + AlCl3* → RuCl(CO)3* + AlCl4*", "note": "Its top isn't a converged saddle, but is held where a learned potential's was.", "rev-vdW-DF2": [-0.81, 0.2, 10.1, 10.4, 10.7], "r²SCAN+rVV10": [-0.82, 0.26, 9.5, 10.0, 10.3], "optB88-vdW": [-0.67, 0.22, 9.9, 10.3, 10.6], "RPBE": [-0.36, 0.52, 6.7, 7.7, 8.3], "log10_prefactor": 12.2}, {"step": "AlCl3* → AlCl2* + Cl*", "note": "Its lowest proposed path had no saddle. Any further barrier is the height of a pose on that path over the lowest one.", "rev-vdW-DF2": [0.51, 0.57, 7.9, 9.0, 9.8], "r²SCAN+rVV10": [0.65, 0.69, 6.6, 8.0, 8.9], "optB88-vdW": [0.47, 0.54, 8.1, 9.2, 10.0], "RPBE": [0.34, 0.51, 8.5, 9.5, 10.2], "log10_prefactor": 14.0}, {"step": "AlCl3* → AlCl3(g)", "rev-vdW-DF2": [2.54, 2.54, -9.3, -4.8, -1.6], "r²SCAN+rVV10": [2.66, 2.66, -10.5, -5.8, -2.5], "optB88-vdW": [2.57, 2.57, -9.6, -5.0, -1.9], "RPBE": [1.67, 1.67, 0.0, 2.9, 4.9], "log10_prefactor": 17.6}], "H2*": [{"step": "H2* → H2(g)", "rev-vdW-DF2": [0.05, 0.05, 11.7, 11.7, 11.6], "r²SCAN+rVV10": [0.04, 0.04, 11.8, 11.7, 11.6], "optB88-vdW": [0.06, 0.06, 11.6, 11.6, 11.5], "RPBE": [-0.01, 0.0, 12.3, 12.1, 12.0], "log10_prefactor": 12.1}, {"step": "H2* → 2 H*", "rev-vdW-DF2": [-0.34, 0.86, 1.5, 2.9, 3.9], "r²SCAN+rVV10": [-0.15, 0.84, 1.6, 3.0, 4.0], "optB88-vdW": [-0.44, 0.91, 0.9, 2.4, 3.4], "RPBE": [-0.33, 0.98, 0.2, 1.8, 3.0], "bonds_at_the_saddle": "H–H 1.11 Å", "log10_prefactor": 10.4}, {"step": "H2* + Cl* → HCl* + H*", "values": "as above"}], "CO*": [{"step": "CO* → CO(g)", "values": "as above"}, {"step": "CO* → C* + O*", "rev-vdW-DF2": [-0.47, 0.68, 4.5, 5.7, 6.5], "r²SCAN+rVV10": [-0.29, 0.87, 2.5, 4.0, 5.1], "optB88-vdW": [-0.59, 0.61, 5.3, 6.3, 7.0], "RPBE": [-0.27, 1.0, 1.1, 2.9, 4.1], "bonds_at_the_saddle": "C–O 2.13 Å", "log10_prefactor": 11.7}]}, "the_precursor_alone": {"about": "One dose and purge of the precursor on the clean face at 400 °C, in rev-vdW-DF2's simulation.", "gases_given_off_less_taken_up_per_nm2": {"CO(g)": 9.2, "RuCl2(CO)3(g)": -2.6, "[RuCl2(CO)3]2(g)": -0.23, "AlCl3(g)": 0.017}, "left_on_each_nm2": {"Cl*": 5.8, "AlCl3*": 0.093}, "one_of_its_routes": "RuCl2(CO)3(g) → Ru(s) + 3 CO(g) + 2 Cl*", "steps": [{"step": "RuCl2(CO)3(g) → RuCl2(CO)3*", "values": "as above"}, {"step": "RuCl2(CO)3* → RuCl(CO)3* + Cl*, with no saddle by assumption", "values": "as above"}, {"step": "RuCl(CO)3* → RuCl(CO)2* + CO*", "rev-vdW-DF2": [0.01, 0.54, 7.2, 8.2, 8.9], "r²SCAN+rVV10": [0.2, 0.59, 6.7, 7.8, 8.5], "optB88-vdW": [-0.11, 0.53, 7.2, 8.2, 8.9], "RPBE": [-0.45, 0.42, 8.4, 9.2, 9.8], "bonds_at_the_saddle": "Ru–C 3.02 Å", "log10_prefactor": 12.9}, {"step": "RuCl(CO)2* + Cl* → RuCl2(CO)2*", "rev-vdW-DF2": [0.58, 0.9, 2.3, 4.0, 5.1], "r²SCAN+rVV10": [0.41, 0.78, 3.5, 5.0, 6.0], "optB88-vdW": [0.66, 0.92, 2.0, 3.8, 5.0], "RPBE": [1.09, 1.09, -0.5, 1.5, 3.0], "bonds_at_the_saddle": "Ru–Cl 3.54 Å", "log10_prefactor": 11.9}, {"step": "RuCl2(CO)2* → RuCl2(CO)* + CO*", "values": "as above"}, {"step": "RuCl2(CO)* → RuCl(CO)* + Cl*", "values": "as above"}, {"step": "RuCl(CO)* → RuCl* + CO*", "values": "as above"}, {"step": "RuCl* → Ru* + Cl*", "values": "as above"}, {"step": "CO* → CO(g)", "times": "3", "values": "as above"}, {"step": "Ru* → Ru(s)", "values": "as above"}]}, "by_thermodynamics": {"about": "Each reactant's most favourable overall reaction by itself or with the film, whatever its rate, among the calculated solids and this network's gases, by rev-vdW-DF2's free energy at 300 °C.", "[RuCl2(CO)3]2": {"reaction": "16/3 RuAl(s) + [RuCl2(CO)3]2(g) → 2 Al2O3(s) + 22/3 Ru(s) + 6 C(s) + 2/3 [AlCl3]2(g)", "electronic energy, and free energy at 200, 300 and 400 °C with each gas at 1 bar, in eV": {"rev-vdW-DF2": [-19.95, -18.26, -17.92, -17.56], "r²SCAN+rVV10": [-20.96, -19.28, -18.93, -18.57], "optB88-vdW": [-20.83, -19.15, -18.81, -18.45], "RPBE": [-14.54, -12.85, -12.51, -12.15]}, "agreement": "The functionals agree on the sign at 300 °C, where they differ by up to 6.42 eV, or 38% of its mean size."}, "AlCl3": {"reaction": "AlCl3(g) → 1/2 [AlCl3]2(g)", "electronic energy, and free energy at 200, 300 and 400 °C with each gas at 1 bar, in eV": {"rev-vdW-DF2": [-0.63, -0.22, -0.14, -0.06], "r²SCAN+rVV10": [-0.72, -0.3, -0.23, -0.15], "optB88-vdW": [-0.65, -0.24, -0.16, -0.08], "RPBE": [-0.46, -0.05, 0.03, 0.11]}, "agreement": "The functionals disagree on the sign at 300 °C, where they differ by up to 0.26 eV, or 186% of its mean size."}, "H2": "none"}, "decomposition_in_the_gas": {"method": "Single points in Gaussian bases in our DFT code, on PBE0-D3(BJ) structures, for the single steps that a search with the learned potential OrbMol-v2 found likeliest. Saddles have transition-state theory's rates, and bonds that break without one a ceiling, from rejoining at every collision. The rates are for 10 Pa of the vapour in 100 Pa of N2, and are forward ones alone, so less is lost where the products rejoin. Surfaces, chains and routes of several steps aren't counted, and can be far faster. Against 5 measured rates of silanes' and aluminium alkyls' eliminations at high pressure, the rates were off by a mean factor of 18.1 in ωB97M-V, 19.8 in PBE0-D3(BJ) and 86.0 in r²SCAN-D4. As free-energy barriers, in ωB97M-V, 8 differences between them of over 0.2 eV (0.68 on average) were 29% off, and 100% had the right sign. So ωB97M-V missed our pass mark (tenfold, with differences under 50% off and 85% right in sign). No transition metal's rate was checked, nor the slowing at low pressure. These rates aren't in the simulation.", "[RuCl2(CO)3]2": {"fastest_at_400_°C": "Ru2Cl4(CO)6 → Ru2Cl4(CO)5 + CO", "doubts": ["Some of these results are doubtful; see the notes after them."], "log10 of a ceiling on the calculated channels' forward rate per second at 200, 300 and 400 °C": {"ωB97M-V": [6.9, 6.8, 6.8], "PBE0-D3(BJ)": [6.9, 6.8, 6.4], "r²SCAN-D4": [6.8, 6.8, 6.2], "ωB97M(2)": [6.9, 6.8, 6.8], "CCSD(T)": [6.9, 6.8, 6.8]}, "note": "The rate also counts the bridged molecule's own channels, which fade as it splits, so it can fall with temperature.", "notes_on_the_results": {"doubts": ["The splitting of Ru2Cl4(CO)6 isn't counted as decomposition. In ωB97M-V, under 0.1% of the formula units in 10 Pa are single RuCl2(CO)3 at 100 °C, and 6.03% at 400 °C. The total lacks their reactions with each other, and the oligomers' own channels, but for a neutral ligand's loss."]}}, "AlCl3": {"fastest_at_400_°C": "AlCl3 → AlCl2 + Cl", "log10 of a ceiling on the calculated channels' forward rate per second at 200, 300 and 400 °C": {"ωB97M-V": [-40.4, -30.4, -24.0], "PBE0-D3(BJ)": [-38.6, -28.8, -22.6], "r²SCAN-D4": [-38.8, -29.1, -22.9], "ωB97M(2)": [-39.3, -29.6, -23.4], "CCSD(T)": [-39.3, -29.6, -23.4]}, "notes_on_the_results": {"doubts": ["The splitting of Al2Cl6 isn't counted as decomposition. In ωB97M-V, 0.134% of the formula units in 10 Pa are single AlCl3 at 100 °C, and 99.8% at 400 °C. The total lacks their reactions with each other, and the oligomers' own channels."]}}, "H2": {"fastest_at_400_°C": "H2 → 2 H", "log10 of a ceiling on the calculated channels' forward rate per second at 200, 300 and 400 °C": {"ωB97M-V": [-39.8, -31.6, -25.8], "PBE0-D3(BJ)": [-38.0, -30.1, -24.5], "r²SCAN-D4": [-39.4, -31.3, -25.6], "ωB97M(2)": [-39.8, -31.6, -25.8], "CCSD(T)": [-40.2, -31.9, -26.1]}}}}, "simulated_growth": {"about": "Simulated every 25 °C. Growth is the metal's atoms a nm² in the last cycle, and counts from 0.15. It's unlimited, as in chemical vapour deposition, if it's over 30 or if a dose of the precursor by itself still deposits over a quarter as much after 200 to 1,900 s of it, on the shared steps, which lack any traps or routes that this cycle's add. That deposit may then still be changing, by tenfold or more. What one reactant deposits otherwise is named at about that share, and etching is a net loss of the metal. Such rates assume an endless supply of gas. Self-limited growth needn't be saturated, since the cycle may clear the residues that stop a reactant by itself. A window is where growth is self-limited, the metal's share of the deposit is within 9 at.% of the film's, the precursor doesn't go on depositing with its residues, and no foreign solid is named. One is named only if it's favoured at the end of every dose (in unlimited growth, of the precursor's), among the elements and the incomplete set of compounds, nearly all binary, that were calculated. The face also has to hold over one atom a nm² of each of its foreign elements, even if only in whole ligands, so a solid may be favoured within a window too. Of several, the one that gains most for each of its atoms is named, though another may be more stable. All four functionals put every checked deposition from a halide, a carbonyl or RuO4 too far uphill, by about half of its enthalpy's mean size, so a lack of growth, or etching, may be false even where they agree.", "doubt": "Any metal from the precursor by itself grows at this compound face's rates, though it would soon cover the face, so such growth may be false. The precursor's carbon has no sink in the model's main runs, so any that stays shuts the face, and limits the growth by assumption. A lack of deposition by the precursor alone, or a window's upper end, is therefore no sign that it's stable. In the other limit, if its carbon can also become graphite with no barrier, which may be too easy, the precursor alone first goes on depositing at 475 °C in rev-vdW-DF2. Only bare C atoms and chains become graphite, so any other fragments can jam the face, and delay that by over 100 K.", "rev-vdW-DF2": {"°C": [100, 150, 200, 250, 300, 350, 400], "Ru in a cycle": [0, 0, 0, 0.008, 0.09, 0.49, 0.53], "Al in a cycle": [0, 0, 0, 0, 0, 0, 0], "Ru from the precursor alone, with no sink for its carbon": [0, 0, 0, 0, 0.0053, 0.0094, 0.032], "Ru from the precursor alone, if its residues can form solids, and its carbon graphite, with no barrier": [0, 0, 0, 0, 0.0053, 0.0094, 0.032], "C left in broken ligands by its first dose": [0, 0, 0, 0, 0, 0, 0], "at_300_°C_where_the_cycles_give_no_growth": {"left_on_each_nm2": {"AlCl4*": 2.5, "RuCl2(CO)*": 2.1, "Cl*": 1.2, "RuCl(CO)*": 0.18}, "most_limiting_step": "RuCl(CO)* → RuCl* + CO*, in the dose and purge of H2. Its barrier on the bare face is 1.60 eV. Made ten times faster both ways, it raises the growth a few cycles later from 0.09 to 0.19, the most of 10 tried that pile up no residue. Over the last 20 of 200 more cycles the mean growth is 0.21 with that haste, and 0.09 without."}}, "r²SCAN+rVV10": {"°C": [100, 150, 200, 250, 300, 350, 400], "Ru in a cycle": [0, 0, 0, 0.0058, 0.021, 0.28, 0.61], "Al in a cycle": [0, 0, 0, 0, 0, 0, 0], "Ru from the precursor alone, with no sink for its carbon": [0, 0, 0, 0, 0, 0.0052, 0.021], "Ru from the precursor alone, if its residues can form solids, and its carbon graphite, with no barrier": [0, 0, 0, 0, 0, 0.0052, 0.021], "C left in broken ligands by its first dose": [0, 0, 0, 0, 0, 0, 0], "at_325_°C_where_the_cycles_give_no_growth": {"left_on_each_nm2": {"AlCl4*": 2.5, "RuCl2(CO)*": 2.3, "Cl*": 0.56, "RuCl(CO)*": 0.18}, "most_limiting_step": "RuCl(CO)* → RuCl* + CO*, in the dose and purge of H2. Its barrier on the bare face is 1.68 eV. Made ten times faster both ways, it raises the growth a few cycles later from 0.063 to 0.24, the most of 10 tried that pile up no residue. Over the last 20 of 200 more cycles the mean growth is 0.24 with that haste, and 0.063 without."}}, "optB88-vdW": {"°C": [100, 150, 200, 250, 300, 350, 400], "Ru in a cycle": [0, 0, 0, 0, 0.042, 0.34, 0.41], "Al in a cycle": [0, 0, 0, 0, 0, 0, 0], "Ru from the precursor alone, with no sink for its carbon": [0, 0, 0, 0, 0, 0.025, 0.028], "Ru from the precursor alone, if its residues can form solids, and its carbon graphite, with no barrier": [0, 0, 0, 0, 0, 0.025, 0.028], "still_changing_in_the_last_cycle": "325 °C", "earlier_cycles_that_did_grow_where_the_last_doesn't,_if_ten_or_more": {"325 °C": 70}, "C left in broken ligands by its first dose": [0, 0, 0, 0, 0, 0, 0], "at_325_°C_where_the_cycles_give_no_growth": {"left_on_each_nm2": {"AlCl4*": 2.5, "Cl*": 2.1, "RuCl2(CO)*": 1.8, "RuCl(CO)*": 0.13}, "most_limiting_step": "H2* + Cl* → HCl* + H*, in the dose and purge of H2. Its barrier on the bare face is 1.54 eV. Made ten times faster both ways, it raises the growth a few cycles later from 0.12 to 0.21, the most of 16 tried that pile up no residue. Over the last 20 of 200 more cycles the mean growth is 0.21 with that haste, and 0.12 without."}}, "RPBE": {"°C": [100, 150, 200, 250, 300, 350, 400], "Ru in a cycle": [0, 0, 0, 0.017, 0.016, 0.081, 0.17], "Al in a cycle": [0, 0, 0, 0, 0, 0, 0], "Ru from the precursor alone, with no sink for its carbon": [0, 0, 0, 0.0054, 0.02, 0.0057, 0], "Ru from the precursor alone, if its residues can form solids, and its carbon graphite, with no barrier": [0, 0, 0, 0.0054, 0.02, 0.0057, 0], "earlier_cycles_that_did_grow_where_the_last_doesn't,_if_ten_or_more": {"350 °C": 52}, "C left in broken ligands by its first dose": [0, 0, 0, 0, 0, 0, 0], "at_375_°C_where_the_cycles_give_no_growth": {"left_on_each_nm2": {"Cl*": 7.3}, "most_limiting_step": "H2* + Cl* → HCl* + H*, in the dose and purge of H2. Its barrier on the bare face is 1.49 eV. Made ten times faster both ways, it raises the growth a few cycles later from 0.093 to 0.41, the most of 12 tried that pile up no residue. Over the last 20 of 200 more cycles the mean growth is 0.41 with that haste, and 0.093 without."}}, "rev-vdW-DF2, if every adsorbate crowds every other": {"50 to 325 °C": "no growth of RuAl, with solid C favoured", "350 to 375 °C": "no growth of RuAl", "400 °C": "self-limited growth, off the film's composition", "425 to 525 °C": "unlimited growth, off the film's composition", "550 °C": "self-limited growth, off the film's composition", "575 to 650 °C": "unlimited growth, off the film's composition"}, "rev-vdW-DF2, if a metal atom can join or leave the film with one halogen, as at a kink": {"50 to 300 °C": "no growth of RuAl, with solid C favoured", "325 °C": "self-limited growth, off the film's composition, with solid C favoured", "350 to 575 °C": "self-limited growth, off the film's composition", "600 to 650 °C": "unlimited growth, off the film's composition"}}, "one_simulated_cycle": {"about": "Cycle 100 of rev-vdW-DF2's simulation at 375 °C, on each nm². Only the largest amounts are given.", "doses": [{"dose": "[RuCl2(CO)3]2", "gases_given_off_less_taken_up": {"CO(g)": 1.0, "RuCl2(CO)3(g)": -0.36, "[RuCl2(CO)3]2(g)": -0.072, "Cl2(g)": 0.0052}, "left_after_its_purge": {"Cl*": 7.1, "AlCl4*": 2.5, "RuCl2(CO)*": 0.48}, "change_in_solids": {"Ru(s)": 0.029}}, {"dose": "AlCl3", "gases_given_off_less_taken_up": {"CO(g)": 0.06, "AlCl3(g)": -0.022}, "left_after_its_purge": {"Cl*": 7.2, "AlCl4*": 2.5, "RuCl2(CO)*": 0.42}, "change_in_solids": {"Ru(s)": 0.061}}, {"dose": "H2", "gases_given_off_less_taken_up": {"HCl(g)": 1.0, "H2(g)": -0.5, "CO(g)": 0.42, "AlCl3(g)": 0.022}, "left_after_its_purge": {"Cl*": 7.1, "AlCl4*": 2.5}, "change_in_solids": {"Ru(s)": 0.42}}]}, "simulated_window_up_to_400_°C": {"rev-vdW-DF2": "none", "r²SCAN+rVV10": "none", "optB88-vdW": "none", "RPBE": "none", "agreement": "No functional has one.", "rev-vdW-DF2, if every adsorbate crowds every other": "none", "rev-vdW-DF2, if the steps whose tops weren't found have no barrier": "none", "rev-vdW-DF2, if a metal atom can join or leave the film with one halogen, as at a kink": "none", "self-limited growth, without the window's other conditions": {"rev-vdW-DF2": "325 to 400 °C", "r²SCAN+rVV10": "350 to 400 °C", "optB88-vdW": "350 to 400 °C", "RPBE": "400 °C"}}}